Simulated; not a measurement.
{"defect": "interstitial H", "place": "0.1 Å into the amorphous HfO₂ from interface 2, the lower (001) face of Si under HfO₂", "stack": "HfO₂ on Si(001)", "series": ["interstitial H in a stack of HfO₂ on Si(001), by its depth at interface 2, the lower (001) face of Si under HfO₂"], "model": "The clean cell has 237 atoms and is 10.9 × 10.9 Å in the plane. It repeats 17 Å of Si and 14 Å of amorphous HfO₂, with no vacuum. The cell is a periodic stack of 17 Å of Si(001), at its own r²SCAN lattice in the plane, and 14 Å of amorphous HfO₂, of about 10.0 g/cm³. The channel's two faces have 24 Si–O and 4 Si–H bonds, and 2 Si–Si between their own atoms. The film has just enough oxygen to close every shell. The learned potentials NEP89 and PET-MAD melted the film and cooled it over about 160 ps, with restraints that kept the faces' chosen bonds, the layers and a small dipole, and kept it from crystallising. It was chosen from several such quenches for a clean gap and a weak field in the channel, in r²SCAN. r²SCAN made and undid 24 defects in it, to let it settle, and relaxed its atoms and its period. A real interface has many local structures, and this is only one model.", "method": "Plane-wave PAW DFT in our DFT code, with waves that fade out about a cutoff of 510 eV and end at 561, the one k-point (¼, ¼, ¼) and 0.01 eV of Gaussian smearing. The meta-GGA r²SCAN and the screened hybrid HSE06 each relaxed all the atoms, at a fixed lattice. The learned potential PET-MAD, which knows no charge, relaxed 72 starts near this site and proposed 27 forms. Rough neutral single points, and then the relaxed states' orbitals, suggested which charges could be stable with the Fermi level between about -1.6 and 2.7 eV on HSE06's scale below. No charge past ±4 was tried, nor past ±2 in a cell that differs from the clean one only by an O atom or an added H. r²SCAN relaxed the likeliest forms, and some that were built by rule, with the charge +1, 0 or −1. In each charge that it held, it also relaxed any new form among the lowest two that another learned potential found from those forms and 32 or more distortions. That search had two rounds, whose starts and forms are counted together, repeats included. The second had more and other distortions, and handed up to twice as many forms to r²SCAN. HSE06 relaxed the lowest of them and further starts, with the charge +1, 0 or −1. Each charge's lowest state was then solved again, in every functional, with a free spin and a search for lower electronic states. A charge counts only if it stays at the defect. Its periodic images are removed by this study's own solution of Komsa and Pasquarello's model, with a Gaussian charge and a fitted dipole between layers of calculated permittivity, lined up at the far atoms. As a check, HSE06 relaxed each state again in a cell of twice the area, without that search. A layer's band edges are calculated apart, in the same functional on a k-mesh, and lined up by the potential at its inner atoms. They are the bulk material's, and lack a thin layer's confinement, though a monolayer's are those of the lone sheet. A crystal's have r²SCAN's shift from spin–orbit coupling, which nothing else has, and a glass's lie in the tails of its bands. No energy has vibrations or temperature.", "known_errors": "Against 10 measured levels of dangling bonds at Si and SiC under SiO₂, HSE06 was 0.58 eV off on average (28% of the gap). That failed our check, as it did no better between like cases than predicting no change. On Si its +1/0 levels were on average 0.31 eV too low (28%), and its 0/−1 levels 0.13 eV too high (12%). On SiC those of a C adatom over a second-layer C, which may not be the measured centre, were 2.01 eV too high (62%). Against 46 measured levels of main-group defects in bulk crystals, placed in the middle of such stacks' channels, HSE06 gave a value for 43, and was 0.13 eV off on average (7% of the gap). That missed our marks, but beat predicting no change between like cases. Against 24 measured levels of transition metals placed likewise, HSE06 was 0.18 eV off on average (13% of the gap). That passed our check. Against 9 measured levels in insulators, which are less surely assigned, HSE06 gave a value for 7, and was 0.54 eV off on average (8% of the insulator's calculated gap), mostly too low. That missed our marks, but beat predicting no change between like cases. Against 36 measured valence offsets at insulators, HSE06 was 0.73 eV off on average (36% of their size), mostly too low. That missed our marks, but beat predicting no change between like cases. HSE06's isotropic hyperfine couplings were a median of 22% from 9 measured ones. That missed our marks, but beat predicting no change between like cases. This stack's HSE06 barrier for holes from Si into amorphous HfO₂, as a mean over its interfaces, is 0.20 eV (8%) under the median of 6 laboratories' measurements, which span 0.6 eV. This stack's HSE06 barrier for electrons from the valence edge of Si into amorphous HfO₂, as a mean over its interfaces, is 0.07 eV (2%) under one laboratory's measurement. A 4×4 k-mesh moved r²SCAN's formation energies of seven defects by up to 0.03 eV (about 1%) in a stack on Si that is 12 Å wide, and a Si vacancy's by 0.18 eV (about 5%) in one of 11 Å. The search for forms had one round unless the method says two, and it can miss a lower one, above all in a glass. After one round, a harder search put some charge over 0.1 eV lower in r²SCAN in 18 of 70 random defects, by 0.55 eV on average (19% of those formation energies) and up to 1.3. After two, a third round did so in 8 of 50 others, by 0.47 eV on average (23% of those formation energies) and up to 1.0. A state with fewer than two unpaired electrons had our DFT code's light search for lower electronic states, and its standard one lowered none of 180 such states. In 139 defects, VASP's r²SCAN levels on the same structures differed by 0.02 eV on average (0.8% of the first layer's HSE06 gap).", "notes": ["In HSE06's charge 0 the defect's rebonding has left Si7 short of a bond, about 6 Å away and 0.6 Å into the Si from interface 2, the lower (001) face of Si under HfO₂. In charge 0 an unpaired electron is centred there. A carrier on such an atom counts as staying at the defect, but the place given and the model of the images don't follow it there. ", "In HSE06's charge −1 one of the stack's own H atoms has left its bond (Si6–H124) to form H₂, which makes another defect. Its energy and levels include that reaction.", "The defect may have further levels in its own layer's wider gap, since a charge whose orbital lies in the bands of Si can't be kept on it here.", "In charge +1 it lies 1.7 Å into the amorphous HfO₂ from interface 2, the lower (001) face of Si under HfO₂.", "In charge −1 it lies 1.5 Å into the amorphous HfO₂ from interface 2, the lower (001) face of Si under HfO₂.", "At a level outside the gap of Si, one of the two charges would in time give its carrier to those bands. It stays at the defect here, since this thin cell's gap is wider or its own atoms hold it."], "conventions": "Edges, levels and orbitals count from each functional's own valence edge of Si, where that layer comes nearest to the defect. A formation energy has the Fermi level there, and exchanges atoms with H₂ molecules. Atoms keep their numbers in the clean stack. The near atoms' places count from the defect's centre, with z across the layers. Each is at its periodic image nearest that, so a bond may cross the cell's edge. An IAO charge is an atom's charge in our DFT code's intrinsic atomic orbitals. A distortion includes any shift of whole layers against each other, which so small a cell can exaggerate.", "band_edges_eV": {"HSE06": {"Si": {"valence": 0.0, "conduction": 1.13}, "amorphous HfO₂": {"valence": -2.87, "conduction": 2.69}}, "HISS": {"Si": {"valence": 0.0, "conduction": 1.41}, "amorphous HfO₂": {"valence": -3.23, "conduction": 3.13}}, "TASK": {"Si": {"valence": 0.0, "conduction": 1.0}, "amorphous HfO₂": {"valence": -2.61, "conduction": 2.71}}, "r²SCAN": {"Si": {"valence": 0.0, "conduction": 0.76}, "amorphous HfO₂": {"valence": -2.34, "conduction": 2.11}}, "G₀W₀ from HSE06, in the bulk crystal, on HSE06's scale, with no like correction to the defect's levels": {"known_error": "G₀W₀'s edges aren't shown to be better than the hybrids'. It has no vertex terms or vibrations, its gap of Si is 1.41 eV, or 26% over the 1.12 measured at room temperature, and a start from r²SCAN made seven crystals' gaps 6 to 15% narrower.", "Si": {"valence": -0.55, "conduction": 0.86}}}, "lowest held charges as the Fermi level rises through the gap of Si": {"HSE06": ["+1", "−1"], "HISS": ["+1", "−1"], "TASK": ["+1", "−1"], "r²SCAN": ["+1", "−1"]}, "charge_transition_levels": [{"charges": "+1/0", "eV": {"HSE06": 1.52, "HISS": 1.72, "TASK": 0.95, "r²SCAN": 1.03}, "against Si": {"over the conduction edge": ["HSE06", "HISS", "r²SCAN"], "in the gap": ["TASK"]}, "in_HSE06": {"both_charges_can_be_the_lowest": false, "mass_weighted_distortion_angstrom_root_u": 10.5, "note": "The two charges differ in their bonds, so the distortion and any relaxation energy include that rebonding, which may have a barrier.", "from the edges of Si, eV": {"over_valence": 1.52, "under_conduction": -0.39}, "from the edges of amorphous HfO₂, eV": {"over_valence": 4.39, "under_conduction": 1.17}, "at the fixed atoms of charge 0": {"vertical_level_eV": -0.07, "relaxation_energy_eV": 1.59}, "eV in a cell of twice the area": 1.52}}, {"charges": "+1/−1", "eV": {"HSE06": 0.99, "HISS": 1.26, "TASK": 0.55, "r²SCAN": 0.66}, "against Si": {"in the gap": ["HSE06", "HISS", "TASK", "r²SCAN"]}, "in_HSE06": {"both_charges_can_be_the_lowest": true, "mass_weighted_distortion_angstrom_root_u": 11.4, "that without the shift of the whole Si against the rest": 8.3, "note": "The two charges differ in their bonds, so the distortion and any relaxation energy include that rebonding, which may have a barrier.", "from the edges of Si, eV": {"over_valence": 0.99, "under_conduction": 0.14}, "from the edges of amorphous HfO₂, eV": {"over_valence": 3.85, "under_conduction": 1.7}, "eV in a cell of twice the area": 0.99}}, {"charges": "0/−1", "eV": {"HSE06": 0.46, "HISS": 0.81, "TASK": 0.14, "r²SCAN": 0.28}, "against Si": {"in the gap": ["HSE06", "HISS", "TASK", "r²SCAN"]}, "in_HSE06": {"both_charges_can_be_the_lowest": false, "mass_weighted_distortion_angstrom_root_u": 10.0, "note": "The two charges differ in their bonds, so the distortion and any relaxation energy include that rebonding, which may have a barrier.", "from the edges of Si, eV": {"over_valence": 0.46, "under_conduction": 0.67}, "from the edges of amorphous HfO₂, eV": {"over_valence": 3.32, "under_conduction": 2.23}, "eV in a cell of twice the area": 0.47}}], "U = E(q+1) + E(q−1) − 2E(q), in eV, by q": {"0": {"HSE06": -1.06, "HISS": -0.91, "TASK": -0.8, "r²SCAN": -0.75}}, "agreement_of_the_functionals": {"formation_energies_of_one_sign": "3 of 3"}, "run_times": ["r²SCAN relaxation in our DFT code, 32 runs (237 to 238 atoms): 120 to 844 s each on 16 vCPUs (AMD EPYC, AMD EPYC 9755, Intel Xeon, Intel Xeon 6975P-C).", "search of the defect's forms with the learned potential PET-MAD, 2 runs (238 atoms): 450 to 604 s each on 16 vCPUs (AMD EPYC).", "r²SCAN single point with a search for lower states in our DFT code, 5 runs (237 to 238 atoms): 243 to 633 s each on 16 vCPUs (AMD EPYC, AMD EPYC 9755, Intel Xeon 6975P-C, Intel Xeon Platinum 8488C).", "r²SCAN rough single points on the proposed forms in our DFT code, 5 runs (238 atoms): 67 to 243 s each on 16 vCPUs (AMD EPYC, Intel Xeon).", "relaxations with a learned potential, and not DFT, 6 runs (238 atoms): 7 to 22 s each on one shared H100.", "HSE06 relaxation in our DFT code, 4 runs (237 to 238 atoms): 712 to 1,474 s each on 16 vCPUs (AMD EPYC, AMD EPYC 9755, Intel Xeon, Intel Xeon 6975P-C).", "HSE06 single point with a search for lower states in our DFT code, 5 runs (237 to 238 atoms): 1,194 to 2,419 s each on 32 vCPUs (AMD EPYC, AMD EPYC 9755).", "HSE06 relaxation in our DFT code (238 atoms): 1,347 s on 32 vCPUs (Intel Xeon).", "HISS single point with a search for lower states in our DFT code, 4 runs (237 to 238 atoms): 1,365 to 1,698 s each on 32 vCPUs (AMD EPYC).", "TASK single point with a search for lower states in our DFT code, 4 runs (237 to 238 atoms): 240 to 537 s each on 16 vCPUs (AMD EPYC, Intel Xeon).", "HSE06 relaxation in our DFT code (474 atoms): 61 s on one H200.", "HSE06 relaxation in our DFT code, 3 runs (475 atoms): 62 to 144 s each on one H100."]}